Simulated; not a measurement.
{"formula": "IrSb3", "space_group": "Im-3", "property": "sound speeds, the Debye temperature, and rough estimates of the thermal conductivity", "method": {"name": "Christoffel's equation for sound, starting from the crystal as relaxed in LDA", "program": "dft", "run_in": "LDA", "by_quantity": ["Debye temperature, longitudinal speed of sound, transverse speed of sound: LDA, from the elastic constants"], "in_general": "The elastic constants, from strained cells in the ground state's own method, give the speeds and the Debye temperature. Cahill's model gives the conductivity of a glass, and Slack's formula a rough one for the crystal, with no scattering calculated and the anharmonicity guessed from Poisson's ratio. In our test on 51 measured crystals, with r²SCAN's elastic constants, Slack's was typically off by a factor of 2.6, either way. The ground state's own program gives the stresses. Our own scripts fit the elastic constants to them, and apply the published formulas."}, "structure": {"cell": {"a": 9.219}, "sites": [["Ir", "8c", 0.25, 0.25, 0.25], ["Sb", "24g", 0, 0.1538, 0.3399]], "relaxed_in": "LDA", "starting_structure": "a measured one from the Crystallography Open Database"}, "values": {"longitudinal_sound_speed_of_a_polycrystal_in_km/s": 4.64, "shear_sound_speed_of_a_polycrystal_in_km/s": 2.66, "Debye_mean_of_the_sound_speeds_in_km/s": 2.94, "highest_sound_speed_in_any_direction_in_km/s": 4.88, "lowest_sound_speed_in_any_direction_in_km/s": 2.47, "acoustic_impedance_of_a_polycrystal_in_MRayl": 43.9, "Debye_temperature_from_the_elastic_constants_in_K": 302, "least_lattice_thermal_conductivity_at_300_K_by_Cahill's_model_in_W/(m_K)": 0.62, "lattice_thermal_conductivity_at_300_K_by_Slack's_formula_in_W/(m_K)": 7.9}, "notes_on_the_results": {"notes": ["Sound, from the elastic constants by the DFT code's LDA: in a polycrystal 4.64 km/s lengthwise and 2.66 in shear, from a bulk modulus of 115 GPa, a shear modulus of 66.6 GPa and a density of 9.45 g/cm³. Its acoustic impedance is 43.9 MRayl.", "The three waves' speeds in km/s are 4.88, 2.47 and 2.47 along a. Over all directions they range from 2.47 to 4.88.", "Debye temperature: 302 K, from a mean speed of 2.94 km/s, which is over the single crystal's directions and weights the slowest waves most.", "Cahill's model gives 0.62 W/(m K) at 300 K for the conductivity that its lattice would have as a glass, which is roughly the least that it could have.", "Slack's formula gives 7.9 W/(m K) at 300 K, for 16 atoms in the primitive cell and a Grüneisen parameter of 1.54, which is only guessed from Poisson's ratio, 0.26. No scattering of phonons was calculated."]}, "run_times": {"this_calculation": ["LDA relaxation in a fixed cell for the elastic constants, 2 runs (16 atoms, 9×9×9 k-mesh, 5 steps): 1.8 min each on 16 vCPUs (AMD EPYC)."]}}